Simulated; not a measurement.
{"formula": "MgCd3O4", "space_group": "P-43m", "property": "doping limits", "method": {"name": "r²SCAN supercells of the charged native defects, at one k-point, corrected for their size, and set against HSE06's band edges", "program": "VASP 6.6.1, with our DFT code for the band edges and the permittivity, and pydefect 0.10.1 for the correction", "known_error": "Where two crystals' limits differed by 0.75 eV or more, the one with the lower value had reached the higher measured carrier density in 26 of 26 p-type pairs, mostly against three oxides, and 36 of 47 n-type ones, and in wide gaps the limits can be too hopeful by 0.7 eV or more."}, "notes": ["The limits are from vacancies of Mg, Cd and O; interstitial Mg, Cd and O; the antisites O on Mg, O on Cd, Mg on O and Cd on O. Net charges are in brackets, with any spin. With its electrons paired, each is taken at its usual charges, or, if it has none, at growing charges of both signs, up to one that is too great for it, and beyond 4 only as far as its ions' full charges lead. Unpaired electrons are tried where one of those states has a level for them. A listed state needn't be the defect's stable one anywhere in the gap, and at a high charge may include carriers that the host traps beside it. The supercell has 64 atoms, and its images lie 9.9 Å apart. There, at one mean-value k-point, away from Γ, VASP relaxed 55 defect structures with PBEsol, and then, with r²SCAN, each defect's best at each charge that it held. A relaxation stops, often at its first step in the second functional, once it is predicted to gain under 4 meV more in the first or 8 meV in the second, and that gain is counted. One that runs out of steps may have up to 50 meV left. The size correction (after Kumagai and Oba) uses a static permittivity of 9.4.", "A limit is the Fermi level at which the first of these native defects costs nothing, and says nothing of whether a dopant dissolves or is shallow.", "The remaining notes are on the crystal's structure and ground state.", "The gap of an oxide of Zn, Cd, In or tetravalent Sn in r²SCAN is often half the real one."], "caution": "Some of these results are doubtful; see the notes after them.", "values": {"host_band_gap_eV": 1.83, "p_type_limit_above_valence_band_eV": 0.46, "n_type_limit_below_conduction_band_eV": -2.43, "growth_for_these_limits": "the best for each doping"}, "structure": {"cell": {"a": 4.938}, "sites": [["Mg", "1a", 0, 0, 0], ["Cd", "3c", 0, 0.5, 0.5], ["O", "4e", 0.2315, 0.2315, 0.2315]], "relaxed_in": "r²SCAN", "starting_structure": "a calculated one from the Alexandria database"}, "ground_state": {"method": "r²SCAN", "program": "our DFT code", "energy_above_hull_meV_per_atom": 110, "magnetic_order": "none"}, "notes_on_the_results": {"notes": ["Aligned by the mean electrostatic potential, HSE06's valence-band top lies 0.70 eV below r²SCAN's, and its conduction-band bottom 0.27 eV above r²SCAN's, whose gap is 0.85 eV with the supercell's settings. The chemical potentials are bounded by the crystal's competing phases, calculated in our DFT code with r²SCAN at 0 K, and by O₂ at 1000 K and 1 bar, with free energies from CODATA and the NIST-JANAF tables. Any lower form of its own formula is ignored. These energies put the crystal 110 meV per atom above its competing phases of other formulas, so it is taken as level with them, which narrows the chemical potentials' range or fixes them. No growth is in equilibrium with so unstable a crystal. Its own atoms' chemical potentials are on average 0.11 eV higher than those that are used, and one element's may be many times that, which could shift a limit either way.", "p-type limit: 0.46 eV, counted from the valence-band top into the gap. With the Fermi level there, interstitial Mg (2+) costs nothing. This is with chemical potentials, counted from the elements at 0 K, of −4.85 eV for Mg, −1.41 eV for Cd and −1.10 eV for O, in equilibrium with O₂ gas at 1000 K and 1 bar, solid CdO from the Materials Project and solid MgO from the Materials Project.", "In that growth, with the Fermi level at the valence-band top, the formation energies, in the order in which the donors would pin it, are −0.92 eV for interstitial Mg (2+), −0.69 eV for the O vacancy (2+), −0.23 eV for interstitial Cd (2+), 0.17 eV for Cd on O (4+), 0.15 eV for Cd on O (3+, spin 1/2), 0.71 eV for Mg on O (4+), 0.45 eV for Cd on O (2+), 1.50 eV for Mg on O (3+, spin 1/2), 1.93 eV for Mg on O (2+), 3.87 eV for O on Mg (2+, spin 1), 3.89 eV for O on Cd (2+, spin 1), 4.39 eV for O on Cd (+, spin 1/2) and 4.39 eV for O on Mg (+, spin 1/2). Where a defect costs more at a greater charge, by these energies it never takes that charge with the Fermi level in the gap. Interstitial Mg (2+) has 4 O at 1.93 Å.", "n-type limit: −2.43 eV, counted from the conduction-band bottom into the gap, and so inside the band. Only with the Fermi level there would the Cd vacancy (2−) cost nothing. This is with chemical potentials, counted from the elements at 0 K, of −3.43 eV for Mg, 0.00 eV for Cd and −2.51 eV for O, in equilibrium with elemental Cd, solid CdO from the Materials Project and solid MgO from the Materials Project.", "In that growth, with the Fermi level at the conduction-band bottom, the formation energies, in the order in which the acceptors would pin it, are 4.86 eV for the Cd vacancy (2−), 4.93 eV for the Mg vacancy (2−), 5.01 eV for interstitial O (2−), 12.40 eV for O on Cd (4−), 9.77 eV for O on Cd (3−, spin 1/2), 8.24 eV for O on Mg (2−), 8.54 eV for O on Cd (2−), 4.40 eV for interstitial O (−, spin 1/2), 5.10 eV for the Cd vacancy (−, spin 1/2), 5.99 eV for the Mg vacancy (−, spin 1/2), 7.98 eV for O on Cd (−, spin 1/2) and 8.00 eV for O on Mg (−, spin 1/2). Where a defect costs more at a greater charge, by these energies it never takes that charge with the Fermi level in the gap. Around the Cd vacancy (2−), its 4 nearest O (at first 2.20 Å away) move about 0.15 Å outwards.", "O on Mg (4+), O on Mg (3+), O on Cd (4+) and O on Cd (3+) are left out, since each doesn't hold that charge here, and takes electrons from the valence band or from distant atoms. O on Mg (4−), O on Mg (3−), Mg on O (2−), Mg on O (−), Cd on O (2−) and Cd on O (−) are left out, since each doesn't hold that charge here, and gives electrons to the conduction band or to distant atoms. Whether a defect holds a charge was tested only in PBEsol or r²SCAN, so a state that is left out might be held with the Fermi level between r²SCAN's band edge and HSE06's. Both limits lie beyond r²SCAN's own band edges, so such a state could pin the Fermi level sooner. A hole or an electron in a wide orbital that is made of a band's own states is taken to move with that band's edge from r²SCAN to HSE06. The formation energies above include that change, which is 0.70 eV for the Mg vacancy (−, spin 1/2) and 1.10 eV for O on Cd (4−). Far inside a band, a charge state that wasn't calculated can form first. So may one that the defect doesn't hold at the band's edge. Such a limit can therefore be too hopeful, by up to about 1 eV.", "The remaining notes are on the crystal's structure and ground state.", "Another structure of this formula, one built by analogy with a form of CaCd₃O₄, in space group Cmmm, lies 49 meV per atom below the crystal."]}, "run_times": {"this_property": ["Our DFT code, r²SCAN single point (8 atoms, 5×5×5 k-mesh): 4 s on 4 vCPUs (AMD EPYC 9R45).", "Our DFT code, HSE06 single point (8 atoms, 128 k-points): 15 s on 16 vCPUs (AMD EPYC).", "Our DFT code, HSE06 single point with band energies (8 atoms, 128 k-points, bands at 1 k-point): 24 s on 16 vCPUs (AMD EPYC).", "Our DFT code, r²SCAN single point with band energies (8 atoms, 256 k-points, bands at 4 k-points): 8 s on 4 vCPUs (AMD EPYC).", "Our DFT code, r²SCAN DFPT Γ-point phonons, permittivity and Born charges with their ground state (8 atoms, 256 k-points, further k-points of its own for the field's response): 47 s on 16 vCPUs (AMD EPYC).", "pydefect, finite-size charge corrections, 82 runs: 1 to 4 s each on 4 vCPUs, summing to 3.0 min.", "Its runs, timed or not, include those on the perfect crystal, and any on an element, but not those behind its hull of competing phases."]}}